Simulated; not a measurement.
{"material": "amorphous Si₁O₀.₈N₀.₈ on InGaP₂", "family": "amorphous insulators on silicon, germanium and other cubic channels", "design": {"channel": "InGaP2", "host": "Si", "guest": null, "share": 0.1, "nitrogen": 0.5}, "what": "one periodic stack of amorphous Si₁O₀.₈N₀.₈ and InGaP₂(001), with two interfaces", "formula": "Ga24In24N54O55P40Si62", "method": "A stack is periodic, with two abrupt interfaces on InGaP₂(001), and has no native oxide, interlayer, hydrogen or fixed charge. Both of the channel's faces end in Ga and In. The insulator has just enough extra anions to take the electrons of the faces' cut bonds. The channel is an unstrained, ordered cell of eight atoms, and not a random alloy. The insulator was melted and quenched between the faces by the learned potential PET-MAD, with every mass set to 25 u, under restraints that keep the channel whole, its back bonds free of anions, the anions apart and the film unpolarised. Then r²SCAN relaxed it for up to about eight steps at one k-point, with the channel's inner planes held, and lined up the two sides by the potentials at their atoms. The insulator's edges are medians over 5 cells of the glass alone, which PET-MAD quenched and r²SCAN relaxed. They are from PBE0 with 1/ε∞ of exact exchange, in one snapshot of PET-MAD's zero-point and 300 K vibrations. The channel's edges are HSE06's at r²SCAN's lattice, with the valence edge raised as spin–orbit coupling raises r²SCAN's. The code is our DFT code, but for the channel's lattice and spin–orbit shift and the glass's ε∞, which are VASP's.", "check_against_measurements": {"summary": "This method failed its check, against internal photoemission from one group on 12 channels and photoemission from seven groups on silicon. Between channels, a change in the insulator's conduction edge over the channel's valence edge was 0.68 eV off (root mean square), where 0.5 was allowed and predicting no change gives 0.70. A change of insulator was 0.69 eV off for electrons, against 0.64, and 0.87 for holes, against 0.92. Without silica, both were about twice as far off as predicting no change. Against internal photoemission, the conduction edges of insulators other than silica lay 0.5 eV too low on silicon, on average, and 0.5 eV too high on germanium. Barriers for holes were 0.7 eV too high on average, and Al₂O₃'s and HfO₂'s on silicon 0.9 to 2.3 eV too high. Nine of the alloy channels weren't compared, SiGe among them. The channel's gap, which the barrier for electrons subtracts, is unchecked, as are the density, the permittivity and the bonds.", "properties": {}}, "caveats": ["The potential feels no long-range field, and it sets where the ions near the interface end up, and so the interface's dipole. Melting eight pairs again in r²SCAN moved their mean barriers by up to 0.7 eV, and the standard errors leave that out.", "A stack has a gap if r²SCAN gives it over 0.3 eV at its one k-point. The others are averaged in, and the mean is unsound if they are the majority.", "By our own rule, a cell is partly crystallised if its cations' strongest Bragg peak is over half a perfect crystal's. Glassy ones have 0.15 to 0.4 of it, and some lie between.", "The hybrid's gaps of these glasses can miss those of real films by about 2 eV either way. Silica's is 9.9 eV against a measured 8.9 (Afanas'ev and Stesmans, 2000)."], "this_stack": {"electron_barrier_ev": 3.203, "hole_barrier_ev": 1.483, "r2scan_gap_at_one_k_point_ev": 1.297}, "mean_of_all_stacks": {"electron_barrier_ev": 2.979, "hole_barrier_ev": 1.707, "percent_with_a_gap": 60.0}, "partly_crystallised": false, "strongest_bragg_peak_of_the_cations": 0.136, "mean_atom_of_the_channel_faces": {"bonds_to_insulator_anions": 1.812, "bonds_to_insulator_cations": 0.125, "bonds_along_the_face": 0.0, "share_with_under_four_bonds": 0.188}, "largest_force_left_ev_angstrom": 0.053, "quench_ps": 13.8, "structure_from_learned_potential": {"lattice_angstrom": [[11.355, 0.0, 0.0], [0.0, 11.355, 0.0], [0.0, 0.0, 33.196]], "sites_fractional": [["Ga", 0.9849, 0.9912, 0.4241], ["In", 0.2841, 0.2649, 0.4227], ["Ga", 0.0159, 0.4967, 0.4226], ["In", 0.2472, 0.768, 0.4421], ["Ga", 0.5468, 0.03, 0.4133], ["In", 0.7635, 0.2686, 0.4412], ["Ga", 0.4793, 0.4945, 0.4203], ["In", 0.7561, 0.7129, 0.4329], ["P", 0.1241, 0.3704, 0.3833], ["P", 0.4016, 0.1332, 0.3784], ["P", 0.1183, 0.8749, 0.3878], ["P", 0.3752, 0.6465, 0.3878], ["P", 0.6236, 0.3752, 0.3876], ["P", 0.8864, 0.1434, 0.3895], ["P", 0.6485, 0.8658, 0.3843], ["P", 0.8955, 0.6185, 0.3836], ["Ga", 0.002, 0.2529, 0.3416], ["In", 0.2523, 0.0018, 0.3431], ["Ga", 0.0047, 0.7544, 0.342], ["In", 0.2548, 0.5103, 0.3424], ["Ga", 0.5113, 0.2591, 0.3397], ["In", 0.7622, 0.0091, 0.3418], ["Ga", 0.5055, 0.7574, 0.3439], ["In", 0.7508, 0.4992, 0.3416], ["P", 0.1144, 0.125, 0.2993], ["P", 0.3856, 0.375, 0.2993], ["P", 0.1144, 0.625, 0.2993], ["P", 0.3856, 0.875, 0.2993], ["P", 0.6144, 0.125, 0.2993], ["P", 0.8856, 0.375, 0.2993], ["P", 0.6144, 0.625, 0.2993], ["P", 0.8856, 0.875, 0.2993], ["Ga", 0.0, 0.0, 0.2565], ["In", 0.25, 0.25, 0.2565], ["Ga", 0.0, 0.5, 0.2565], ["In", 0.25, 0.75, 0.2565], ["Ga", 0.5, 0.0, 0.2565], ["In", 0.75, 0.25, 0.2565], ["Ga", 0.5, 0.5, 0.2565], ["In", 0.75, 0.75, 0.2565], ["P", 0.1144, 0.375, 0.2138], ["P", 0.3856, 0.125, 0.2138], ["P", 0.1144, 0.875, 0.2138], ["P", 0.3856, 0.625, 0.2138], ["P", 0.6144, 0.375, 0.2138], ["P", 0.8856, 0.125, 0.2138], ["P", 0.6144, 0.875, 0.2138], ["P", 0.8856, 0.625, 0.2138], ["Ga", 0.0, 0.25, 0.171], ["In", 0.25, 0.0, 0.171], ["Ga", 0.0, 0.75, 0.171], ["In", 0.25, 0.5, 0.171], ["Ga", 0.5, 0.25, 0.171], ["In", 0.75, 0.0, 0.171], ["Ga", 0.5, 0.75, 0.171], ["In", 0.75, 0.5, 0.171], ["P", 0.1144, 0.125, 0.1283], ["P", 0.3856, 0.375, 0.1283], ["P", 0.1144, 0.625, 0.1283], ["P", 0.3856, 0.875, 0.1283], ["P", 0.6144, 0.125, 0.1283], ["P", 0.8856, 0.375, 0.1283], ["P", 0.6144, 0.625, 0.1283], ["P", 0.8856, 0.875, 0.1283], ["Ga", 0.9986, 0.0001, 0.0862], ["In", 0.2507, 0.2461, 0.0827], ["Ga", 0.0028, 0.4941, 0.0869], ["In", 0.2504, 0.7513, 0.0876], ["Ga", 0.504, 0.003, 0.0846], ["In", 0.7424, 0.2537, 0.0825], ["Ga", 0.5011, 0.5059, 0.0869], ["In", 0.7475, 0.7522, 0.0858], ["P", 0.0997, 0.3667, 0.0426], ["P", 0.4001, 0.1321, 0.0397], ["P", 0.1273, 0.8866, 0.0443], ["P", 0.3828, 0.6258, 0.0458], ["P", 0.6088, 0.3936, 0.039], ["P", 0.8686, 0.1044, 0.0411], ["P", 0.6145, 0.8749, 0.0413], ["P", 0.8946, 0.6259, 0.0436], ["Ga", 0.0096, 0.203, 0.004], ["In", 0.2729, 0.9975, 0.9971], ["Ga", 0.0506, 0.7266, 0.0121], ["In", 0.2441, 0.4978, 0.0064], ["Ga", 0.4591, 0.2999, 0.9947], ["In", 0.7789, 0.9539, 0.9901], ["Ga", 0.4747, 0.7618, 0.0014], ["In", 0.7502, 0.5201, 0.9986], ["O", 0.0402, 0.6812, 0.9115], ["Si", 0.9805, 0.3779, 0.5069], ["O", 0.5141, 0.259, 0.8839], ["Si", 0.9932, 0.0214, 0.5477], ["O", 0.4682, 0.9296, 0.4435], ["N", 0.7274, 0.5262, 0.8012], ["Si", 0.9813, 0.3147, 0.8276], ["O", 0.9265, 0.9197, 0.9523], ["N", 0.3565, 0.6459, 0.687], ["N", 0.8726, 0.6524, 0.8553], ["Si", 0.446, 0.9096, 0.4906], ["Si", 0.5713, 0.1576, 0.499], ["O", 0.6702, 0.7059, 0.8896], ["N", 0.7467, 0.6077, 0.608], ["N", 0.5128, 0.4471, 0.8334], ["O", 0.7966, 0.4022, 0.7329], ["N", 0.9776, 0.5426, 0.6308], ["Si", 0.3275, 0.7919, 0.6746], ["N", 0.1132, 0.754, 0.4882], ["O", 0.9633, 0.1929, 0.8043], ["Si", 0.3925, 0.1739, 0.7804], ["Si", 0.7895, 0.6589, 0.8095], ["O", 0.241, 0.052, 0.609], ["Si", 0.4269, 0.5589, 0.812], ["Si", 0.5311, 0.9311, 0.9321], ["O", 0.5815, 0.3572, 0.7604], ["N", 0.9956, 0.7992, 0.6191], ["Si", 0.8467, 0.9631, 0.8497], ["Si", 0.8675, 0.8524, 0.5012], ["O", 0.7328, 0.2056, 0.9099], ["Si", 0.7275, 0.7672, 0.6142], ["N", 0.841, 0.3184, 0.4987], ["N", 0.6612, 0.8692, 0.9492], ["O", 0.7989, 0.2569, 0.5851], ["Si", 0.6506, 0.7207, 0.9409], ["Si", 0.1606, 0.6264, 0.9319], ["O", 0.898, 0.1117, 0.5298], ["N", 0.8438, 0.1879, 0.673], ["O", 0.5816, 0.2708, 0.9612], ["N", 0.5107, 0.6742, 0.9505], ["Si", 0.0411, 0.7808, 0.5718], ["N", 0.508, 0.0304, 0.5166], ["Si", 0.8393, 0.4798, 0.7702], ["N", 0.2083, 0.2617, 0.6027], ["O", 0.5967, 0.5983, 0.449], ["Si", 0.7786, 0.6006, 0.8937], ["N", 0.6065, 0.7842, 0.5835], ["N", 0.8782, 0.6384, 0.7674], ["O", 0.7175, 0.4787, 0.8803], ["N", 0.4494, 0.184, 0.5828], ["N", 0.7527, 0.186, 0.7553], ["N", 0.5217, 0.779, 0.5023], ["N", 0.3364, 0.2781, 0.8149], ["O", 0.97, 0.4214, 0.5537], ["N", 0.9635, 0.2072, 0.9449], ["Si", 0.089, 0.1773, 0.6227], ["N", 0.3239, 0.0451, 0.7758], ["O", 0.1278, 0.7035, 0.8413], ["N", 0.5146, 0.297, 0.5094], ["Si", 0.4893, 0.3172, 0.5608], ["N", 0.5282, 0.1817, 0.8063], ["N", 0.4164, 0.4425, 0.7074], ["O", 0.798, 0.8924, 0.6072], ["Si", 0.2753, 0.9027, 0.6055], ["Si", 0.1634, 0.1506, 0.5005], ["O", 0.0827, 0.1433, 0.6704], ["N", 0.3026, 0.8811, 0.4894], ["N", 0.1619, 0.6557, 0.9811], ["Si", 0.5925, 0.2037, 0.9195], ["N", 0.4007, 0.8759, 0.959], ["O", 0.7138, 0.9273, 0.8636], ["O", 0.4153, 0.2205, 0.7336], ["O", 0.5907, 0.4225, 0.5774], ["N", 0.8724, 0.7127, 0.4833], ["N", 0.1461, 0.125, 0.9852], ["Si", 0.296, 0.16, 0.5804], ["O", 0.1907, 0.2476, 0.916], ["Si", 0.4723, 0.2927, 0.8384], ["Si", 0.6745, 0.7076, 0.6931], ["N", 0.4009, 0.8426, 0.6333], ["O", 0.4003, 0.6876, 0.8367], ["Si", 0.0267, 0.5254, 0.5816], ["Si", 0.6363, 0.7803, 0.5348], ["N", 0.4827, 0.6239, 0.7677], ["O", 0.9146, 0.3014, 0.871], ["O", 0.3769, 0.9512, 0.569], ["N", 0.6428, 0.8025, 0.6559], ["N", 0.0152, 0.5048, 0.4785], ["N", 0.3663, 0.404, 0.4516], ["Si", 0.6227, 0.8168, 0.86], ["Si", 0.8291, 0.5373, 0.6466], ["O", 0.6566, 0.7714, 0.7365], ["O", 0.2738, 0.1636, 0.5315], ["N", 0.108, 0.0175, 0.515], ["O", 0.1603, 0.4821, 0.9272], ["Si", 0.6579, 0.5467, 0.5725], ["N", 0.7674, 0.6212, 0.9454], ["N", 0.0473, 0.7053, 0.6954], ["O", 0.981, 0.5119, 0.7118], ["Si", 0.505, 0.3253, 0.7203], ["N", 0.2783, 0.5241, 0.8204], ["Si", 0.2631, 0.6512, 0.8511], ["Si", 0.0038, 0.7272, 0.8666], ["Si", 0.1064, 0.154, 0.938], ["N", 0.8105, 0.6469, 0.6844], ["O", 0.8469, 0.0046, 0.8041], ["N", 0.2816, 0.6815, 0.9035], ["Si", 0.2633, 0.4004, 0.5916], ["O", 0.6168, 0.1432, 0.4518], ["Si", 0.0048, 0.6509, 0.4986], ["Si", 0.4079, 0.7547, 0.921], ["Si", 0.8086, 0.2189, 0.5378], ["O", 0.9371, 0.4188, 0.7984], ["O", 0.6136, 0.2855, 0.6911], ["O", 0.996, 0.2874, 0.6195], ["N", 0.3383, 0.3805, 0.9683], ["N", 0.6633, 0.7505, 0.8152], ["Si", 0.929, 0.9357, 0.6219], ["N", 0.009, 0.6457, 0.5516], ["O", 0.8865, 0.9445, 0.4635], ["O", 0.6817, 0.1626, 0.5294], ["Si", 0.542, 0.864, 0.6222], ["Si", 0.2514, 0.3822, 0.8368], ["Si", 0.4637, 0.5824, 0.7183], ["Si", 0.9794, 0.962, 0.9105], ["N", 0.9565, 0.9464, 0.6726], ["Si", 0.9579, 0.0915, 0.6892], ["Si", 0.179, 0.873, 0.5161], ["O", 0.115, 0.3484, 0.8381], ["Si", 0.6482, 0.2462, 0.7844], ["O", 0.7055, 0.3086, 0.8257], ["O", 0.5444, 0.0696, 0.9267], ["O", 0.4903, 0.8669, 0.7816], ["N", 0.4967, 0.8482, 0.8883], ["O", 0.1667, 0.5015, 0.5855], ["N", 0.2021, 0.8487, 0.654], ["Si", 0.6633, 0.4419, 0.8359], ["Si", 0.8731, 0.2092, 0.905], ["O", 0.4411, 0.5448, 0.5044], ["Si", 0.5449, 0.6326, 0.4936], ["N", 0.0031, 0.0543, 0.5984], ["Si", 0.4888, 0.0407, 0.5687], ["Si", 0.3234, 0.502, 0.6714], ["O", 0.1959, 0.1386, 0.4537], ["O", 0.96, 0.0826, 0.7377], ["Si", 0.9247, 0.6469, 0.7192], ["Si", 0.7585, 0.2977, 0.6994], ["O", 0.1041, 0.0304, 0.9109], ["Si", 0.3872, 0.9333, 0.7574], ["O", 0.8889, 0.0655, 0.8851], ["N", 0.3575, 0.3892, 0.5513], ["O", 0.1822, 0.4875, 0.6745], ["O", 0.3157, 0.3917, 0.8816], ["Si", 0.0588, 0.8269, 0.665], ["Si", 0.2577, 0.3716, 0.9257], ["Si", 0.0615, 0.5594, 0.6742], ["N", 0.183, 0.8357, 0.5675], ["N", 0.9521, 0.8762, 0.5431], ["N", 0.792, 0.3948, 0.6545], ["O", 0.732, 0.8714, 0.5172], ["N", 0.9584, 0.8726, 0.8687], ["Si", 0.8576, 0.2795, 0.6301], ["O", 0.362, 0.8618, 0.7173], ["O", 0.5712, 0.9985, 0.6063], ["Si", 0.8743, 0.1213, 0.7741], ["N", 0.6558, 0.6221, 0.5296], ["Si", 0.5702, 0.7491, 0.7745], ["Si", 0.4043, 0.4039, 0.5007], ["O", 0.3533, 0.4484, 0.6273], ["O", 0.0818, 0.2731, 0.5045], ["O", 0.5889, 0.5943, 0.6954]]}, "structure_after_r2scan": {"lattice_angstrom": [[11.355, 0.0, 0.0], [0.0, 11.355, 0.0], [0.0, 0.0, 33.196]], "sites_fractional": [["Ga", 0.0087, 0.0093, 0.4302], ["In", 0.2635, 0.2446, 0.4225], ["Ga", 0.0097, 0.4914, 0.4221], ["In", 0.2386, 0.7655, 0.4424], ["Ga", 0.5412, 0.0197, 0.413], ["In", 0.7552, 0.2584, 0.4404], ["Ga", 0.4659, 0.4815, 0.4205], ["In", 0.7531, 0.7056, 0.4318], ["P", 0.1181, 0.365, 0.3824], ["P", 0.397, 0.1272, 0.3782], ["P", 0.1158, 0.8754, 0.3882], ["P", 0.3703, 0.6416, 0.3893], ["P", 0.6169, 0.369, 0.3879], ["P", 0.8878, 0.1395, 0.3902], ["P", 0.6454, 0.8608, 0.3847], ["P", 0.8941, 0.6162, 0.3822], ["Ga", 0.9963, 0.2488, 0.3412], ["In", 0.2489, 0.9964, 0.3428], ["Ga", 0.0043, 0.7548, 0.3424], ["In", 0.2518, 0.507, 0.3431], ["Ga", 0.507, 0.2557, 0.34], ["In", 0.7622, 0.0067, 0.3434], ["Ga", 0.5017, 0.7532, 0.3446], ["In", 0.7464, 0.4946, 0.3421], ["P", 0.1144, 0.125, 0.2993], ["P", 0.3856, 0.375, 0.2993], ["P", 0.1144, 0.625, 0.2993], ["P", 0.3856, 0.875, 0.2993], ["P", 0.6144, 0.125, 0.2993], ["P", 0.8856, 0.375, 0.2993], ["P", 0.6144, 0.625, 0.2993], ["P", 0.8856, 0.875, 0.2993], ["Ga", 0.0, 0.0, 0.2565], ["In", 0.25, 0.25, 0.2565], ["Ga", 0.0, 0.5, 0.2565], ["In", 0.25, 0.75, 0.2565], ["Ga", 0.5, 0.0, 0.2565], ["In", 0.75, 0.25, 0.2565], ["Ga", 0.5, 0.5, 0.2565], ["In", 0.75, 0.75, 0.2565], ["P", 0.1144, 0.375, 0.2138], ["P", 0.3856, 0.125, 0.2138], ["P", 0.1144, 0.875, 0.2138], ["P", 0.3856, 0.625, 0.2138], ["P", 0.6144, 0.375, 0.2138], ["P", 0.8856, 0.125, 0.2138], ["P", 0.6144, 0.875, 0.2138], ["P", 0.8856, 0.625, 0.2138], ["Ga", 0.0, 0.25, 0.171], ["In", 0.25, 0.0, 0.171], ["Ga", 0.0, 0.75, 0.171], ["In", 0.25, 0.5, 0.171], ["Ga", 0.5, 0.25, 0.171], ["In", 0.75, 0.0, 0.171], ["Ga", 0.5, 0.75, 0.171], ["In", 0.75, 0.5, 0.171], ["P", 0.1144, 0.125, 0.1283], ["P", 0.3856, 0.375, 0.1283], ["P", 0.1144, 0.625, 0.1283], ["P", 0.3856, 0.875, 0.1283], ["P", 0.6144, 0.125, 0.1283], ["P", 0.8856, 0.375, 0.1283], ["P", 0.6144, 0.625, 0.1283], ["P", 0.8856, 0.875, 0.1283], ["Ga", 0.9972, 1.0, 0.0856], ["In", 0.2493, 0.2455, 0.0823], ["Ga", 0.0015, 0.4948, 0.0864], ["In", 0.2492, 0.7512, 0.0875], ["Ga", 0.5031, 0.0023, 0.0843], ["In", 0.7425, 0.2527, 0.0824], ["Ga", 0.5009, 0.5052, 0.0867], ["In", 0.7478, 0.7507, 0.0852], ["P", 0.0947, 0.3629, 0.0422], ["P", 0.3965, 0.1282, 0.0391], ["P", 0.1247, 0.8837, 0.0438], ["P", 0.3774, 0.6205, 0.0457], ["P", 0.6044, 0.3888, 0.0388], ["P", 0.8617, 0.0997, 0.0411], ["P", 0.6077, 0.8686, 0.0406], ["P", 0.8915, 0.6234, 0.0422], ["Ga", 0.0022, 0.1973, 0.0038], ["In", 0.2683, 0.9931, 0.9957], ["Ga", 0.0476, 0.7252, 0.0103], ["In", 0.2396, 0.4919, 0.0054], ["Ga", 0.4536, 0.294, 0.994], ["In", 0.7673, 0.9466, 0.9896], ["Ga", 0.4652, 0.7551, 0.0003], ["In", 0.7461, 0.514, 0.9978], ["O", 0.0276, 0.6608, 0.9115], ["Si", 0.9697, 0.3691, 0.5059], ["O", 0.4985, 0.2499, 0.8842], ["Si", 0.9782, 0.0091, 0.5489], ["O", 0.4438, 0.9315, 0.4415], ["N", 0.7129, 0.5078, 0.8005], ["Si", 0.9663, 0.2975, 0.8272], ["O", 0.9202, 0.9074, 0.9551], ["N", 0.3485, 0.6311, 0.6837], ["N", 0.859, 0.6383, 0.8542], ["Si", 0.437, 0.9014, 0.4887], ["Si", 0.5638, 0.1471, 0.4981], ["O", 0.656, 0.6952, 0.8883], ["N", 0.7383, 0.6012, 0.6045], ["N", 0.4956, 0.4339, 0.8322], ["O", 0.7817, 0.3815, 0.7307], ["N", 0.9703, 0.5329, 0.6291], ["Si", 0.3158, 0.7777, 0.6727], ["N", 0.1094, 0.7428, 0.4891], ["O", 0.9563, 0.1706, 0.807], ["Si", 0.3756, 0.1598, 0.7797], ["Si", 0.775, 0.6412, 0.8079], ["O", 0.2067, 0.045, 0.6118], ["Si", 0.4117, 0.5461, 0.8107], ["Si", 0.5199, 0.9214, 0.9307], ["O", 0.574, 0.3335, 0.7603], ["N", 0.9809, 0.7886, 0.6197], ["Si", 0.8408, 0.9434, 0.8503], ["Si", 0.8645, 0.8465, 0.4987], ["O", 0.7204, 0.1892, 0.9096], ["Si", 0.7111, 0.7565, 0.6118], ["N", 0.831, 0.3083, 0.4976], ["N", 0.6503, 0.8602, 0.9482], ["O", 0.795, 0.2448, 0.5835], ["Si", 0.639, 0.7119, 0.9395], ["Si", 0.1517, 0.6151, 0.9316], ["O", 0.8899, 0.1009, 0.5277], ["N", 0.8345, 0.183, 0.6721], ["O", 0.5742, 0.2606, 0.9605], ["N", 0.4992, 0.6665, 0.9502], ["Si", 0.0274, 0.7696, 0.5725], ["N", 0.5021, 0.0177, 0.5161], ["Si", 0.8215, 0.4596, 0.7687], ["N", 0.2018, 0.243, 0.5969], ["O", 0.5969, 0.5921, 0.4451], ["Si", 0.7635, 0.589, 0.8924], ["N", 0.5933, 0.7778, 0.5797], ["N", 0.8618, 0.6173, 0.7654], ["O", 0.6999, 0.4682, 0.8798], ["N", 0.4426, 0.1805, 0.5799], ["N", 0.7368, 0.1478, 0.7643], ["N", 0.5157, 0.7708, 0.4974], ["N", 0.3172, 0.2656, 0.814], ["O", 0.9587, 0.411, 0.5527], ["N", 0.952, 0.1929, 0.9445], ["Si", 0.0875, 0.1554, 0.6216], ["N", 0.3084, 0.0307, 0.7732], ["O", 0.1149, 0.692, 0.8412], ["N", 0.5081, 0.2875, 0.5066], ["Si", 0.4821, 0.3111, 0.5581], ["N", 0.5066, 0.1669, 0.8076], ["N", 0.4055, 0.4273, 0.7067], ["O", 0.7829, 0.8807, 0.6075], ["Si", 0.2483, 0.8968, 0.6086], ["Si", 0.145, 0.1377, 0.5003], ["O", 0.0717, 0.1307, 0.6704], ["N", 0.2949, 0.8721, 0.492], ["N", 0.1594, 0.6508, 0.9803], ["Si", 0.58, 0.1935, 0.9186], ["N", 0.3903, 0.8678, 0.958], ["O", 0.7045, 0.913, 0.8616], ["O", 0.4052, 0.2055, 0.733], ["O", 0.5852, 0.4137, 0.5739], ["N", 0.8694, 0.7063, 0.481], ["N", 0.1377, 0.118, 0.9855], ["Si", 0.2879, 0.134, 0.5756], ["O", 0.1807, 0.2358, 0.9162], ["Si", 0.4532, 0.2801, 0.8383], ["Si", 0.66, 0.6929, 0.6912], ["N", 0.3814, 0.835, 0.6298], ["O", 0.3871, 0.6754, 0.8353], ["Si", 0.02, 0.5132, 0.5803], ["Si", 0.6285, 0.7739, 0.531], ["N", 0.4679, 0.6106, 0.7661], ["O", 0.8986, 0.2869, 0.8706], ["O", 0.3469, 0.9849, 0.5705], ["N", 0.6214, 0.7829, 0.653], ["N", 0.0062, 0.4958, 0.478], ["N", 0.3492, 0.3851, 0.4496], ["Si", 0.6099, 0.8052, 0.8579], ["Si", 0.8211, 0.5319, 0.6429], ["O", 0.6407, 0.7582, 0.7343], ["O", 0.2666, 0.1576, 0.5249], ["N", 0.0997, 0.0064, 0.5189], ["O", 0.1508, 0.4705, 0.9284], ["Si", 0.6522, 0.5374, 0.5687], ["N", 0.7552, 0.6125, 0.9441], ["N", 0.034, 0.6903, 0.6955], ["O", 0.9657, 0.4948, 0.7091], ["Si", 0.4957, 0.3097, 0.7202], ["N", 0.263, 0.5129, 0.8196], ["Si", 0.2504, 0.6401, 0.8498], ["Si", 0.991, 0.7101, 0.8671], ["Si", 0.096, 0.1425, 0.938], ["N", 0.7976, 0.6362, 0.682], ["O", 0.8586, 0.9723, 0.8043], ["N", 0.27, 0.6709, 0.9023], ["Si", 0.2552, 0.383, 0.5885], ["O", 0.6109, 0.1308, 0.4512], ["Si", 0.9979, 0.6421, 0.4984], ["Si", 0.3958, 0.7449, 0.92], ["Si", 0.8005, 0.2079, 0.5364], ["O", 0.919, 0.3945, 0.7959], ["O", 0.6024, 0.2778, 0.6885], ["O", 0.9954, 0.2717, 0.6185], ["N", 0.3306, 0.3713, 0.9675], ["N", 0.6489, 0.7345, 0.8136], ["Si", 0.9126, 0.9243, 0.623], ["N", 0.0004, 0.6348, 0.5513], ["O", 0.8969, 0.9409, 0.4629], ["O", 0.6726, 0.1517, 0.5293], ["Si", 0.5246, 0.8499, 0.6195], ["Si", 0.234, 0.3709, 0.8357], ["Si", 0.4524, 0.5673, 0.7166], ["Si", 0.97, 0.9475, 0.9123], ["N", 0.9423, 0.9358, 0.6735], ["Si", 0.9465, 0.0834, 0.6895], ["Si", 0.1706, 0.8619, 0.5181], ["O", 0.0967, 0.3414, 0.8386], ["Si", 0.6338, 0.2215, 0.7871], ["O", 0.6855, 0.2922, 0.8279], ["O", 0.5291, 0.0604, 0.9265], ["O", 0.4762, 0.8537, 0.7804], ["N", 0.4851, 0.8376, 0.8873], ["O", 0.1587, 0.4855, 0.5838], ["N", 0.1868, 0.8364, 0.6554], ["Si", 0.646, 0.4265, 0.8356], ["Si", 0.8606, 0.1934, 0.9045], ["O", 0.4372, 0.5327, 0.4961], ["Si", 0.5414, 0.6242, 0.4892], ["N", 0.9818, 0.0418, 0.599], ["Si", 0.4825, 0.0397, 0.5679], ["Si", 0.3139, 0.4849, 0.6696], ["O", 0.1486, 0.1147, 0.4507], ["O", 0.9502, 0.0753, 0.7378], ["Si", 0.9102, 0.6295, 0.7177], ["Si", 0.746, 0.3002, 0.6913], ["O", 0.0943, 0.0166, 0.9122], ["Si", 0.3749, 0.9201, 0.7552], ["O", 0.8787, 0.0488, 0.886], ["N", 0.3517, 0.3852, 0.5483], ["O", 0.1722, 0.4759, 0.6739], ["O", 0.3003, 0.3808, 0.8804], ["Si", 0.0424, 0.8146, 0.6661], ["Si", 0.2477, 0.3603, 0.9252], ["Si", 0.0509, 0.5456, 0.6733], ["N", 0.1707, 0.8256, 0.5692], ["N", 0.9405, 0.8637, 0.5429], ["N", 0.7852, 0.3877, 0.6493], ["O", 0.7257, 0.8631, 0.5128], ["N", 0.9476, 0.8546, 0.8721], ["Si", 0.8571, 0.2675, 0.6277], ["O", 0.3567, 0.8455, 0.715], ["O", 0.5537, 0.9857, 0.6055], ["Si", 0.8666, 0.0976, 0.7766], ["N", 0.6476, 0.6151, 0.5265], ["Si", 0.5558, 0.736, 0.7728], ["Si", 0.3954, 0.3918, 0.4978], ["O", 0.3417, 0.4275, 0.626], ["O", 0.0708, 0.2639, 0.5026], ["O", 0.5794, 0.5763, 0.6946]]}, "definitions": "The barrier for holes is the channel's valence edge less the insulator's, and that for electrons is the insulator's conduction edge less the channel's. By our own rule, the glass's valence edge passes over one filled level for every 20 anions, which in oxides usually puts it 0.2 to 0.7 eV under the highest, and with nitrogen can put it further. Its conduction edge passes over up to as many empty levels that are spread over fewer than ten atoms.", "run_times": ["r²SCAN and HSE06 on the channel's crystal in our DFT code (8 atoms): 85 s on 16 vCPUs (Intel Xeon).", "melt, quench and vibrations of the glass with PET-MAD, 6 runs (125 atoms): 1,807 to 3,124 s each on 4 vCPUs (AMD EPYC).", "r²SCAN relaxation of the glass in our DFT code, 5 runs (125 atoms): 89 to 434 s each on 16 vCPUs (AMD EPYC).", "levels of the glass in our DFT code, once with HSE06 and twice with dielectric-dependent PBE0, 5 runs (125 atoms): 281 to 481 s each on 16 vCPUs (AMD EPYC, Intel Xeon).", "r²SCAN relaxation of the glass in our DFT code, with no result: 279 s on 16 vCPUs (AMD EPYC).", "melt and quench of the insulator on the channel with PET-MAD, 10 runs (259 atoms): 778 to 1,997 s each on 16 vCPUs (AMD EPYC, Intel Xeon).", "r²SCAN relaxation of the stack in our DFT code, 10 runs (259 atoms): 233 to 857 s each on 16 vCPUs (AMD EPYC, Intel Xeon)."]}